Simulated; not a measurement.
{"step": "Rh(CH2CHCH2)(CO)2* → Rh(CH2CHCH)(CO)2* + H*", "covered_by": "H*, 20 in the cell, or 12.6 a nm²", "face": "MnP-type RhSi(011)", "about": "Part of a network of reactions for the thermal atomic layer deposition of RhSi on itself. The slab was cut from the crystal at rev-vdW-DF2's lattice (a = 5.570, b = 3.107, c = 6.393 Å), and is 7.0 Å thick, with its lowest 50% of atoms held and Si outermost. In rev-vdW-DF2 it had the lowest surface energy of 38 endings of 9 low-index faces that aren't polar, each in its smallest cell, at chemical potentials midway between those of the film's equilibria with its two neighbouring solids. In rev-vdW-DF2's tests of this slab with Cl, CO and an adatom, a finer k-mesh than the energies' moved an energy of adsorption by up to 0.02 eV (1.2%), and more held layers by 0.05 eV (3.8%), where the percentages are of those energies' mean size. The film is taken to be this form of the crystal, though it may grow in another, or be amorphous.", "method": "Plane-wave PAW DFT in our DFT code. rev-vdW-DF2 made the structures and vibrations, from starts that learned potentials proposed, and r²SCAN+rVV10, optB88-vdW and RPBE are single points on those structures. optB88-vdW is close kin to rev-vdW-DF2, so their agreement shows little. RPBE has no dispersion, so it binds large fragments too weakly, to the slab and to each other. A star marks what is adsorbed. Energies are electronic, with no zero-point energy unless they say so. PET-MAD ran with D3 dispersion. The slab is Rh48Si48, with its lowest 48 atoms held, in a cell of 1.58 nm² by 25 Å, with a dipole correction. Its k-mesh is 2×2 shifted for structures and 2×2 shifted for energies, which are extrapolated from a Gaussian smearing of 0.2 eV. Each energy had a search for lower electronic states. rev-vdW-DF2's also tested for a magnet, and the other methods have spin only where it found one. In a bond or a structure the slab's atoms are marked (s) and the layer's (l), and z is from the slab's highest atom under the layer alone. Atoms count as bonded within 1.22 times the sum of their covalent radii plus 0.1 Å, and hollows of different stacking aren't told apart. Wavenumbers are with the slab held still, so by the reduced mass the stretch of a bond to one of its atoms is too low, by up to about half where that atom is much the lighter. The layer is held still too, so the stretch of a heavy atom's bond to one of its light atoms can be several times too low. The layer's copies are spectators, and whatever the equation names is added to them. Every structure has that same count, which stay whole on the slab but are arranged anew, and its energy is taken against the layer alone, as its own search arranged it, which needn't be the lowest way. What is added can squeeze the spectators into the rest of a small cell, which can cost more than on a wide face at this coverage. Only a metal atom that is added, bare or in a complex, may bond to spectators, and not if one of its ligands is their like. Any other bond to one counts as another species, and so as another step. Whether such a layer would form, or last at a process's temperature, isn't tested here. Each reactant and product is at its lowest found, in a cell of its own with the whole layer. But Rh(CH2CHCH2)(CO)2* was sought by landing the free molecule, so a lower form may lie behind a barrier. A path may pass through such a form, and the values still count from the given one.", "the_layer_alone_in_rev-vdW-DF2": {"copies_by_their_bonds": {"H to 1 Rh": 12, "H to 1 Si": 8}}, "search": "The learned potential PET-MAD began 18 scans and 40 guesses with the bonds half made, tried tops in 64 further arrangements of the spectators, and refined the lowest. DFT tried 2 of its lowest paths, and a lower one may exist. Moves between sites, of the spectators too, are taken to be faster than the step.", "known_errors": ["Against 15 barriers of small molecules on Ru, Rh, Ir and NiAl, derived from measurements (three are those of functionals that match molecular beams, one of them RPBE), the mean absolute error was 0.41 eV (46% of the mean size) in rev-vdW-DF2, 0.50 (55%) in r²SCAN+rVV10, 0.35 (39%) in optB88-vdW and 0.16 (18%) in RPBE. On average rev-vdW-DF2 put the 7 from the gas 0.56 eV (77%) too low, the 5 splittings on the surface 0.29 eV (31%) too low and the 3 recombinations 0.28 eV (22%) too high. In rev-vdW-DF2, 29 differences between them of over 0.2 eV (0.87 on average) were 58% off, and 86% had the right sign. So rev-vdW-DF2 missed our pass mark (0.2 eV and 25%, with differences under 50% off and 85% right in sign). RPBE met it. Trends between faces are barely tested. No measured case had a halogen, a precursor or a large ligand, or was on Mo or a silicide.", "In all 26 whole reactions that were checked against tabulated enthalpies (of metal halides, carbonyls and RuO₄), all four methods put the way from the gaseous precursor to the film too far uphill, by a mean 1.6 to 1.9 eV a molecule (47% to 57% of the mean size). Their spread doesn't show this error, and how it's shared among the steps is unknown.", "That check is of clean faces. Among spectators only two values were checked, water's binding among O on Ru and CO's barrier to burning among O on Rh (with 0.44 of a layer, against the measured 0.5), and the mean absolute error was 0.18 eV (20% of the mean size) in rev-vdW-DF2, 0.33 (37%) in r²SCAN+rVV10, 0.18 (21%) in optB88-vdW and 0.27 (30%) in RPBE. These are too few for a pass.", "A lower arrangement may exist. A fragment that is no step's reactant has seldom had such a start.", "Of 161 random states and tops on covered faces, a search twice as long from another seed found one lower by over 0.1 eV for 29 (18%), by 1.12 eV at most, and only a higher one for 25. It found one for 1 of the 2 that had none.", "In 14 random cases with no spin in the narrower cells, VASP's r²SCAN+rVV10 gave the saddles' heights over their two ends within 0.008 eV of this program's on average (1.0% of their mean size), and 0.04 eV at worst."], "outcome": "The top is a saddle that was converged on DFT's forces, with a negative curvature along its mode. DFT relaxations from its two sides gave the structures before and after it. Those could stop at 0.05 eV/Å, so either may be a shelf and no true minimum.", "top_above_the_reactants_eV": {"covered": {"rev-vdW-DF2": 1.98, "r²SCAN+rVV10": 2.12, "optB88-vdW": 2.01, "RPBE": 2.01, "range": "0.14 eV, 7% of their mean size (0.14 eV without RPBE)"}}, "top_above_the_free_molecule_eV": {"covered": {"rev-vdW-DF2": 0.29, "r²SCAN+rVV10": 0.28, "optB88-vdW": 0.52, "RPBE": 2.44, "range": "2.16 eV, 245% of their mean size (0.24 eV without RPBE)", "signs": "agree"}}, "entrance": "PET-MAD pressed the molecule through the layer onto the slab and lifted it off in several ways, and DFT relaxed only the highest point of the lowest one or two, with the height of its centre held and springs that keep its bonds from stretching far, which can raise it. A point whose layer then moved by over 0.8 Å is passed over, so the easiest way in may be lower. It lay 3.8 Å from the slab, and at -0.29 eV against the free molecule in rev-vdW-DF2. So no clear barrier over the gas was seen, but the potential may hide one further in.", "rates": {"about": "By transition-state theory, at kT/h over the highest in free energy of the top and the two sides, with no tunnelling, diffusion or count of equivalent paths. Where two fragments meet, a constant is per site, and is to be multiplied by both coverages. The adsorbate's atoms vibrate harmonically on a rigid slab, with imaginary modes and those under 50 cm⁻¹ raised to that, which understates the entropy of what is loosely bound. They leave out the layer's own vibrations and the entropy of its arrangements. The products apart have no energy here, so no rise to them is counted.", "°C": [200, 300, 400], "forward": {"rev-vdW-DF2_zero_point_change_to_the_top_eV": -0.23, "rev-vdW-DF2_prefactor_over_the_top_at_300_°C_per_s": "2.6e+13", "log10_rate_constant_per_s": {"rev-vdW-DF2": [-5.3, -1.9, 0.5], "r²SCAN+rVV10": [-6.8, -3.2, -0.6], "optB88-vdW": [-5.7, -2.2, 0.2], "RPBE": [-5.6, -2.2, 0.2], "range": [1.5, 1.3, 1.1], "range_without_RPBE": [1.5, 1.3, 1.1]}}, "from_the_gas": {"about": "Of an ideal gas that is trapped at every collision, and then either leaves or takes this step, on 15 sites a nm². It assumes a free way to where the path begins, which may be a ready hole in the layer, so the real chance may be orders of magnitude lower.", "collisions_per_site_and_s_at_10_Pa": [5700.0, 5200.0, 4800.0], "log10_chance_per_collision_if_the_way_in_is_free": {"rev-vdW-DF2": [-8.6, -8.2, -7.9], "r²SCAN+rVV10": [-8.6, -8.2, -7.9], "optB88-vdW": [-11.1, -10.2, -9.6], "RPBE": [-31.5, -27.1, -24.0], "range": [22.9, 18.9, 16.1], "range_without_RPBE": [2.5, 2.0, 1.7]}}}, "in_rev-vdW-DF2": {"apart": {"Rh(CH2CHCH2)(CO)2*": "Rh to 4 Rh and 2 Si; C to 1 Si; C to 1 Rh (×2); Rh to a spectator's H", "H*": "H to 1 Rh"}, "along_the_path": {"before": {"eV_against_the_top_on_the_structures_mesh": -1.97, "parting_C2–H3_Å": 1.1, "bonded": "Rh to 4 Rh and 2 Si; C to 1 Si; C to 1 Rh (×2); Rh to a spectator's H"}, "top": {"eV_against_the_top_on_the_structures_mesh": 0.0, "parting_C2–H3_Å": 1.8, "bonded": "Rh to 4 Rh and 2 Si; C to 1 Si; H to 1 Rh; C to 1 Rh (×2); Rh to a spectator's H (×2)"}, "after": {"eV_against_the_top_on_the_structures_mesh": -0.49, "parting_C2–H3_Å": 2.75, "bonded": "Rh to 4 Rh and 2 Si; C to 1 Si; H to 1 Rh; C to 1 Rh (×2); Rh to a spectator's H (×2)"}}, "at_the_top": {"bonds_to_the_slab_Å": {"Rh1–Si(s)": [2.45, 2.45], "Rh1–Rh(s)": [2.77, 2.82, 2.85, 2.89], "C2–Si(s)": [1.86], "H3–Rh(s)": [1.67], "C10–Rh(s)": [2.05], "C12–Rh(s)": [2.01]}, "own_bonds_Å": {"C2–C5": 1.4, "Rh1–C7": 2.39, "C5–C7": 1.4, "Rh1–C10": 2.08, "C10–O11": 1.17, "Rh1–C12": 2.07, "C12–O13": 1.18}, "bader_charge_e": -1.12, "bader_charges_e": {"Rh1": 0.04, "C2": -0.74, "C5": 0.0, "C7": -0.12, "C10": 0.83, "O11": -1.09, "C12": 0.83, "O13": -1.09}, "work_function_eV": {"the_layer_alone": 5.13, "with_it": 4.99}, "wavenumbers_cm-1": "577i 77 90 97 131 144 165 170 211 237 252 263 352 362 374 438 443 452 476 485 522 582 675 800 846 926 985 1047 1193 1265 1374 1431 1491 1815 1848 2956 3008 3048 3108", "to_the_nearest_spectators_Å": ["Rh1–H(l) 1.80", "Rh1–H(l) 1.92", "H3–H(l) 2.25"]}}, "notes": ["In RPBE the reactant lies above the free molecule at this structure, so barriers and rates from that state mean little there."], "run_times": ["a search for a fragment's layers with the learned potential PET-MAD (134 atoms): 4,256 s on 16 vCPUs (AMD EPYC).", "anneals by molecular dynamics, and relaxations with a learned potential, and not DFT (116 atoms): 100 s on one shared H100.", "relaxations with a learned potential, and not DFT (116 atoms): 1 s on one shared H100.", "rev-vdW-DF2 relaxation of a slab in our DFT code, 5 runs (116 atoms): 66 to 267 s each on 16 vCPUs (AMD EPYC, Intel Xeon).", "rev-vdW-DF2 single point on a slab in our DFT code, with a search for lower electronic states, 4 runs (116 to 129 atoms): 105 to 353 s each on 16 vCPUs (AMD EPYC, Intel Xeon).", "a search for a fragment's poses with the learned potential PET-MAD (109 atoms): 1,769 s on 16 vCPUs (AMD EPYC).", "a search for a step's saddles with the learned potential PET-MAD, 2 runs (109 to 129 atoms): 1,468 to 2,613 s each on 16 vCPUs (AMD EPYC).", "a search for a fragment's poses among spectators with the learned potential PET-MAD (129 atoms): 1,085 s on 16 vCPUs (AMD EPYC).", "rev-vdW-DF2 search for a saddle and its ends in our DFT code, with the learned potential PET-MAD choosing the steps (129 atoms): 1,784 s on 16 vCPUs (Intel Xeon).", "r²SCAN+rVV10 single point on a slab in our DFT code, with a search for lower electronic states, 2 runs (116 to 129 atoms): 126 to 184 s each on 16 vCPUs (AMD EPYC).", "optB88-vdW single point on a slab in our DFT code, with a search for lower electronic states, 2 runs (116 to 129 atoms): 51 to 157 s each on 16 vCPUs (AMD EPYC, Intel Xeon).", "RPBE single point on a slab in our DFT code, with a search for lower electronic states, 2 runs (116 to 129 atoms): 32 to 67 s each on 16 vCPUs (AMD EPYC, Intel Xeon).", "rev-vdW-DF2 force constants of an adsorbate by finite differences in our DFT code, 3 runs (129 atoms): 849 to 1,238 s each on 16 vCPUs (Intel Xeon)."]}